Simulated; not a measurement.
{"what": "The passage of one Ir atom through monolayer GaS with one S vacancy in the upper face.", "series": ["Metals through monolayer GaS with one S vacancy in the upper face (the metal changes)", "Ir through openings in monolayer GaS (the opening changes)", "Ir through sheets with one chalcogen vacancy in the upper face (the sheet changes)"], "method": "Plane-wave PAW DFT in our DFT code, with a smooth cutoff about 570 eV, Gaussian smearing of 0.01 eV, a dipole correction and a search for lower electronic states at each minimum and top. Structures, and every value that names no other method, are from r²SCAN+rVV10 on Γ alone, at its own lattice constant. The values of HSE06+rVV10, rev-vdW-DF2, RPBE are single points at those structures, and not their own minima or saddles. HSE06's rVV10 has our DFT code's own fitted damping. RPBE has no dispersion. Each value under energies includes the change that r²SCAN+rVV10 gave on a Γ-centred 3×3 k-mesh. The periodic cell is neutral, with one guest, and the sheet free-standing, with no substrate, metal film or field. Energies are static, with no zero-point or thermal terms, and with collinear spin and no spin–orbit coupling.", "search": "The learned potential PET-MAD-S 1.6 proposed the structures: it dropped the atom on up to ten spots of each face (or of one, where they're alike) and put it at 16 random places in the sheet, all within 2.7 Å of the defect's middle, and relaxed 7 ways through, of which 1 had its minima relaxed in DFT. The minima and tops given here were then relaxed in r²SCAN+rVV10, with every atom free and the cell fixed, the tops by a climbing elastic band. The atom was also dropped into the widest channel, and straight over the potential's best landing, in r²SCAN+rVV10 itself. The path is the lowest over all those hops, which may be joined through copies by symmetry. Hops that looked far lower than the highest weren't climbed. No path was tried on which the atom stays behind in place of one of the sheet's, so a lower route may exist.", "lab_check": "The barriers are unchecked, as we found no measured one for a metal's passage through a known opening. Against related measurements, mostly on supported sheets or bulk crystals, r²SCAN+rVV10 missed two of our marks. Taking a top under the free atom's energy plus 0.3 eV as passable, it gave 4 of 5 reported outcomes (3 of them inferred with DFT's help), but not the only one that was blocked, Au at bilayer silica. For K on graphene it gave a binding 46% (0.46 eV) stronger, and a height just over 7% lower, than those on graphite, against marks of 25% and 7%. It met our marks on 6 bond lengths in graphene's holes (1.2% off on average; 4 are EXAFS fits of N-doped carbon powders) and on adatoms' sites and magnetism (5 of 6 right, but not Co's site).", "known_errors": "The search can miss a lower path or minimum. A second one, with other random starts and twice the effort, moved 5 of 58 random cases' barriers by over 0.1 eV: one down by 0.4 eV (53%), and four up by 8 to 14%. Another learned potential led DFT to a barrier over 0.1 eV lower in 2 of 27 (by 4 to 5%), and to such a deeper minimum in 1 of 28 (by 7% of its binding). Cells about twice as large moved 10 barriers by 0.05 eV on average (1.5% of their mean, but 45% of the smallest), and their binding energies by up to 7%, though the cases that depend most on the k-mesh weren't among them. In 4 cases VASP, on the same structures, differed by up to 0.02 eV in the barrier (at most 8%) and up to 0.13 eV in the binding energy (29% of that one).", "definitions": "A minimum counts if the guest has pulled none of the sheet's atoms from its place and lies within 3.5 Å of the defect's axis, or else only where no other was found. A landing is the lowest such one that an atom dropped from that side relaxed into, which can lie within the sheet, or at which the proposed paths stopped at over 2.8 Å from the middle on that side, if the way from there has the same top. A barrier is the path's top over that landing, so it leaves out the energy to get away again afterwards. The binding energy is the free atom's and the empty sheet's, less that of the deepest minimum that counts, which needn't lie on the path. A height is over the sheet's middle plane, as that lies about the atom. The solid metal is fcc Ir. An atom is out of its place if it has lost over half of its bonds or, except at a landing, if the guest has taken its site. Such exchanges weren't searched for, and can lie much deeper.", "empty_sheet": {"cell": "Ga32S31", "unstrained_lattice_constant_A": 3.577, "faces_are_alike": false, "widest_straight_channel_radius_to_the_nuclei_A": 1.96, "cell_moment_muB": {"r²SCAN+rVV10": 0.0, "HSE06+rVV10": 0.0, "rev-vdW-DF2": 0.0, "RPBE": 0.0}, "highest_filled_and_lowest_empty_level_from_the_upper_vacuum_eV": {"r²SCAN+rVV10": [-6.12, -4.05], "HSE06+rVV10": [-6.36, -3.89]}, "about": "This is the lowest form that was found from starts near the plain cut. One whose atoms have hopped to other sites could be lower.", "largest_move_as_the_opening_relaxed_A": 0.27}, "free_atom_moment_muB": {"r²SCAN+rVV10": 3.0, "HSE06+rVV10": 3.0, "rev-vdW-DF2": 3.0, "RPBE": 3.0}, "outcome": "A trap lies on the path, out of which the atom has to climb about 6.1 eV in r²SCAN+rVV10, more than the barrier from above. On the way from below the atom meets a trap, out of which it has to climb about 1.7 eV in r²SCAN+rVV10, more than the barrier from that side. The highest hop stays outside the sheet, on one face, so the crossing itself is easier than the barrier.", "energies": {"barrier_from_above_eV": {"r²SCAN+rVV10": 4.26, "HSE06+rVV10": 3.98, "rev-vdW-DF2": 3.63, "RPBE": 3.47}, "barrier_from_below_eV": {"r²SCAN+rVV10": 0.08, "HSE06+rVV10": 0.04, "rev-vdW-DF2": 0.13, "RPBE": 0.16}, "binding_energy_eV": {"r²SCAN+rVV10": 7.74, "HSE06+rVV10": 7.66, "rev-vdW-DF2": 7.61, "RPBE": 6.71}, "top_over_the_free_atom_eV": {"r²SCAN+rVV10": -1.67, "HSE06+rVV10": -1.59, "rev-vdW-DF2": -2.15, "RPBE": -1.21}, "top_over_the_deepest_minimum_eV": {"r²SCAN+rVV10": 6.07, "HSE06+rVV10": 6.07, "rev-vdW-DF2": 5.46, "RPBE": 5.5}, "deepest_minimum_over_the_solid_metal_eV": {"r²SCAN+rVV10": -0.16}, "top_over_the_solid_metal_eV": {"r²SCAN+rVV10": 5.92}, "deepest_minimum_over_an_adatom_on_the_perfect_sheet_eV": {"r²SCAN+rVV10": -4.47, "HSE06+rVV10": -4.5, "rev-vdW-DF2": -3.96, "RPBE": -4.05}, "top_over_an_adatom_on_the_perfect_sheet_eV": {"r²SCAN+rVV10": 1.6, "HSE06+rVV10": 1.57, "rev-vdW-DF2": 1.5, "RPBE": 1.45}}, "landing_from_above": {"height_A": 2.36, "nearest_neighbours_A": {"Ga": [2.38, 2.38, 2.38]}, "guest_hirshfeld_moment_muB": 0.79, "guest_bader_charge_e": -0.6, "largest_move_of_a_sheet_atom_A": 0.28, "cell_moment_muB": {"r²SCAN+rVV10": 1.0, "HSE06+rVV10": 1.0, "rev-vdW-DF2": 1.0, "RPBE": 1.0}, "highest_filled_and_lowest_empty_level_from_the_upper_vacuum_eV": {"r²SCAN+rVV10": [-6.38, -5.58], "HSE06+rVV10": [-6.68, -5.13]}}, "landing_from_below": {"height_A": -3.76, "nearest_neighbours_A": {"S": [2.32, 2.36, 2.43]}, "guest_hirshfeld_moment_muB": 0.79, "guest_bader_charge_e": 0.12, "largest_move_of_a_sheet_atom_A": 0.18, "cell_moment_muB": {"r²SCAN+rVV10": 1.0, "HSE06+rVV10": 1.0, "rev-vdW-DF2": 1.0, "RPBE": 1.0}, "highest_filled_and_lowest_empty_level_from_the_upper_vacuum_eV": {"r²SCAN+rVV10": [-4.79, -4.2], "HSE06+rVV10": [-4.9, -4.04]}}, "deepest_minimum": {"nearest_neighbours_A": {"Ga": [2.35, 2.35, 2.36, 2.5, 2.5, 2.53]}, "guest_hirshfeld_moment_muB": 0.39, "guest_bader_charge_e": -1.28, "sheet_bonds_opened": ["Ga–Ga from 2.47 to 3.03 Å", "Ga–Ga from 2.47 to 3.19 Å", "Ga–Ga from 2.47 to 3.18 Å"], "largest_move_of_a_sheet_atom_A": 0.88, "cell_moment_muB": {"r²SCAN+rVV10": 1.0, "HSE06+rVV10": 1.0, "rev-vdW-DF2": 1.0, "RPBE": 1.0}, "highest_filled_and_lowest_empty_level_from_the_upper_vacuum_eV": {"r²SCAN+rVV10": [-5.85, -5.17], "HSE06+rVV10": [-6.15, -5.02]}}, "top_of_the_path": {"height_A": -3.63, "nearest_neighbours_A": {"S": [2.32, 2.33, 2.47]}, "guest_hirshfeld_moment_muB": 0.78, "guest_bader_charge_e": 0.07, "largest_move_of_a_sheet_atom_A": 0.22, "cell_moment_muB": {"r²SCAN+rVV10": 1.0, "HSE06+rVV10": 1.0, "rev-vdW-DF2": 1.0, "RPBE": 1.0}, "highest_filled_and_lowest_empty_level_from_the_upper_vacuum_eV": {"r²SCAN+rVV10": [-4.75, -4.17], "HSE06+rVV10": [-4.93, -3.95]}, "energy_of_bending_the_sheet_alone_eV": 0.27}, "path": {"about": "From above to below, in r²SCAN+rVV10, without the finer mesh. Energies count from the landing from above, and the images' include the smearing's entropy.", "steps": [{"minimum_eV": 0.0, "height_A": 2.36, "nearest_neighbours_A": {"Ga": [2.38, 2.38, 2.38]}}, {"hop": "not climbed, as it looked far lower than the highest"}, {"minimum_eV": -1.7, "nearest_neighbours_A": {"Ga": [2.35, 2.35, 2.36, 2.5, 2.5, 2.53]}}, {"hop": "climbed", "top_eV": 2.83, "images_height_A": [0.62, 0.1, 0.34, 0.09, -0.49, -1.03, -1.49, -2.13, -2.52], "images_eV": [-1.7, -1.67, -0.64, 0.84, 2.03, 2.22, 2.83, 2.39, 2.07], "images_cell_moment_muB": [1.0, 1.0, 1.0, 1.0, 1.0, 1.0, 1.0, 1.0, 1.0]}, {"minimum_eV": 2.07, "height_A": -2.52, "nearest_neighbours_A": {"S": [2.17, 2.4], "Ga": [2.33, 2.4]}}, {"hop": "climbed", "top_eV": 4.38, "images_height_A": [-2.52, -2.66, -3.16, -3.63, -3.76], "images_eV": [2.07, 2.55, 3.15, 4.38, 4.36], "images_cell_moment_muB": [1.0, 1.0, 1.0, 1.0, 1.0]}, {"minimum_eV": 4.32, "height_A": -3.76, "nearest_neighbours_A": {"S": [2.32, 2.36, 2.43]}}], "crosses_this_far_from_the_axis_A": 1.9}, "structures": {"about": "Cartesian positions in Å, from r²SCAN+rVV10, of the guest and of 24 of the sheet's atoms about its way.", "cell": [[14.308, 0.0, 0.0], [-7.154, 12.391, 0.0], [0.0, 0.0, 19.0]], "empty": ["Ga -1.56 0.90 1.17", "Ga -1.74 1.00 -1.29", "S 0.00 0.00 -2.47", "S -1.74 2.99 2.26", "S -1.79 3.10 -2.29", "Ga 0.00 -1.80 1.17", "Ga 0.00 -2.01 -1.29", "S 1.72 -3.00 2.26", "S 1.79 -3.10 -2.29", "Ga 1.56 0.90 1.17", "Ga 1.74 1.00 -1.29", "S 3.46 0.01 2.26", "S 3.58 0.00 -2.29", "Ga 0.00 4.12 1.22", "Ga 0.00 4.14 -1.22", "S 1.74 2.99 2.26", "S 1.79 3.10 -2.29", "Ga 3.57 -2.06 1.22", "Ga 3.56 4.09 1.24", "Ga 3.57 4.12 -1.20", "S -3.46 0.01 2.26", "S -3.58 0.00 -2.29", "S -1.72 -3.00 2.26", "S -1.79 -3.10 -2.29"], "landing_from_above": ["Ir 0.00 0.00 2.36", "Ga -1.80 1.04 1.21", "Ga -1.80 1.04 -1.24", "S 0.00 0.00 -2.28", "S -1.80 3.11 2.30", "S -1.79 3.11 -2.30", "Ga 0.00 -2.08 1.21", "Ga 0.00 -2.08 -1.24", "S 1.80 -3.11 2.30", "S 1.80 -3.10 -2.30", "Ga 1.80 1.04 1.21", "Ga 1.80 1.04 -1.24", "S 3.59 0.00 2.30", "S 3.59 -0.01 -2.30", "Ga 0.00 4.12 1.23", "Ga 0.00 4.13 -1.21", "S 1.80 3.11 2.30", "S 1.79 3.11 -2.30", "Ga 3.57 -2.06 1.23", "Ga 3.58 4.14 1.22", "Ga 3.58 4.13 -1.22", "S -3.59 0.00 2.30", "S -3.59 -0.01 -2.30", "S -1.80 -3.11 2.30", "S -1.80 -3.10 -2.30"], "landing_from_below": ["Ir 0.01 2.24 -3.74", "Ga -1.62 0.89 1.27", "Ga -1.79 0.99 -1.19", "S 0.00 0.18 -2.44", "S -1.78 3.01 2.30", "S -1.65 3.02 -2.31", "Ga 0.03 -1.72 1.15", "Ga 0.01 -1.99 -1.34", "S 1.73 -3.00 2.23", "S 1.81 -3.09 -2.32", "Ga 1.59 0.84 1.28", "Ga 1.78 0.97 -1.17", "S 3.52 -0.01 2.32", "S 3.57 -0.01 -2.29", "Ga -0.01 4.13 1.33", "Ga -0.02 4.17 -1.10", "S 1.75 2.99 2.29", "S 1.66 3.03 -2.26", "Ga 3.59 -2.06 1.23", "Ga 3.54 4.08 1.20", "Ga 3.58 4.11 -1.26", "S -3.53 -0.01 2.32", "S -3.58 -0.01 -2.29", "S -1.70 -2.98 2.21", "S -1.80 -3.09 -2.31"], "deepest_minimum": ["Ir 0.15 -0.09 0.19", "Ga -1.59 0.92 1.42", "Ga -1.41 0.81 -1.60", "S -0.02 0.01 -3.34", "S -1.77 3.07 2.30", "S -1.75 3.07 -2.21", "Ga -0.14 -2.02 1.49", "Ga 0.00 -1.73 -1.68", "S 1.74 -3.10 2.33", "S 1.80 -3.11 -2.34", "Ga 1.67 1.13 1.49", "Ga 1.50 0.86 -1.68", "S 3.56 0.04 2.33", "S 3.59 0.00 -2.33", "Ga 0.02 4.15 1.25", "Ga 0.04 4.11 -1.19", "S 1.81 3.20 2.44", "S 1.79 3.11 -2.33", "Ga 3.49 -2.02 1.21", "Ga 3.59 4.13 1.24", "Ga 3.57 4.09 -1.20", "S -3.54 0.00 2.30", "S -3.53 -0.01 -2.21", "S -1.86 -3.17 2.44", "S -1.80 -3.11 -2.33"], "top_of_the_path": ["Ir 0.25 2.04 -3.61", "Ga -1.56 0.86 1.28", "Ga -1.78 0.95 -1.17", "S -0.05 0.05 -2.44", "S -1.75 2.99 2.32", "S -1.60 3.00 -2.28", "Ga 0.00 -1.80 1.14", "Ga -0.02 -2.05 -1.36", "S 1.72 -3.02 2.24", "S 1.81 -3.11 -2.33", "Ga 1.55 0.88 1.21", "Ga 1.73 0.98 -1.25", "S 3.48 0.01 2.28", "S 3.56 0.01 -2.31", "Ga -0.01 4.16 1.35", "Ga -0.01 4.22 -1.07", "S 1.77 3.01 2.27", "S 1.72 3.12 -2.17", "Ga 3.56 -2.05 1.21", "Ga 3.57 4.11 1.22", "Ga 3.62 4.17 -1.24", "S -3.51 -0.01 2.30", "S -3.59 -0.01 -2.28", "S -1.72 -3.01 2.24", "S -1.83 -3.13 -2.34"]}, "run_times": ["relaxation with r²SCAN+rVV10 in our DFT code (4 atoms): 8 s on 8 vCPUs (AMD EPYC).", "starting structures, relaxed by the learned potential PET-MAD-S 1.6 (63 atoms): 28 s on 4 vCPUs (AMD EPYC).", "r²SCAN+rVV10 relaxations in our DFT code, with searches for lower electronic states, 22 runs (63 to 64 atoms): 27 to 616 s each on 16 vCPUs (AMD EPYC, Intel Xeon).", "a search for resting places and paths, by the learned potential PET-MAD-S 1.6 (64 atoms): 1,119 s on 8 vCPUs (AMD EPYC).", "r²SCAN+rVV10 climbing elastic band in our DFT code, with a search for lower electronic states at its top, 2 runs (64 atoms): 1,338 to 1,830 s each on 16 vCPUs (AMD EPYC, Intel Xeon).", "single points in our DFT code, with searches for lower electronic states, by r²SCAN+rVV10, rev-vdW-DF2, RPBE, 6 runs (1 to 64 atoms): 139 to 874 s each on 16 vCPUs (AMD EPYC, Intel Xeon).", "HSE06+rVV10 single point in our DFT code, started from r²SCAN+rVV10's, with searches for lower electronic states, 6 runs (1 to 64 atoms): 23 to 68 s each on one H200.", "single points in our DFT code, with searches for lower electronic states, by r²SCAN+rVV10 (63 atoms): 37 s on 16 vCPUs (AMD EPYC).", "r²SCAN+rVV10 relaxation of the solid metal in our DFT code (1 atoms): 9 s on 8 vCPUs (AMD EPYC)."]}